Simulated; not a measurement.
{"formula": "SrHf(PO4)2", "space_group": "P-3", "property": "relaxed structure and formation energy", "method": {"name": "r²SCAN", "program": "dft", "known_error": "On oxides and halides in our tests, it missed measured formation enthalpies by 0.07 eV per atom and volumes by 1% on average. Its competing phases and elements may have used any of our builds. Put on one zero, their energies agreed within 0.13 meV per atom in nine of ten, but about one magnetic run in fifty ended in another state."}, "notes": ["The values with spin–orbit coupling rest on a further run, with no atom moved. All the others leave it out.", "The hull is built from a list of measured and predicted phases of these elements, in the same method. Most of those were relaxed by a learned potential and then loosely by DFT, which in a few left the potential's cell as it was.", "In our tests the cohesive energies of 22 transition metals missed by 0.4 eV per atom on average, and a compound carries its elements' errors in proportion.", "A label such as O1 counts that element's sites, in the structure's order.", "The formation energy is relative to fcc Sr (ferromagnetic in r²SCAN, unlike the real metal; the moments lower that metal by about 8 meV per Sr atom), hcp Hf, black P (measured enthalpies usually start from red P or else from white P, which lies higher) and O₂ molecules.", "The gap in r²SCAN is typically 20 to 30% too narrow, by our tests."], "caution": "Some of these results are doubtful; see the notes after them.", "structure": {"cell": {"a": 5.155, "c": 7.149}, "sites": [["Sr", "1a", 0, 0, 0], ["Hf", "1b", 0, 0, 0.5], ["P", "2d", "1/3", "2/3", 0.2403], ["O", "2d", "1/3", "2/3", 0.0304], ["O", "6g", 0.1211, 0.3495, 0.3178]], "relaxed_in": "r²SCAN", "before_relaxation": {"source": "a calculated one from the Alexandria database", "space_group": "P-3", "cell": {"a": 5.266, "c": 7.188}, "sites": [["Sr", "1a", 0, 0, 0], ["Hf", "1b", 0, 0, 0.5], ["P", "2d", "1/3", "2/3", 0.2407], ["O", "2d", "1/3", "2/3", 0.0304], ["O", "6g", 0.1638, 0.3483, 0.3187]]}}, "values": {"formation_energy_eV_per_atom": -3.06, "energy_above_hull_meV_per_atom": 28, "cohesive_energy_eV_per_atom": 6.2, "band_gap_eV": 5.23, "gap_is_direct": false, "least_direct_gap_eV": 5.34, "density_g_per_cm3": 4.6, "volume_Å3_per_atom": 13.71, "magnetic_order": "none", "formation_energy_with_spin_orbit_eV_per_atom": -3.058, "band_gap_with_spin_orbit_eV": 5.2, "least_direct_gap_with_spin_orbit_eV": 5.28, "dimensions_of_bonding": 3, "is_polar": false, "nearest_neighbours_Å": {"P–O": 1.5, "Hf–O": 2.05, "Sr–O": 2.77}, "neighbours": {"Sr": "12 O (6 at 2.77 and 6 at 2.98 Å)", "Hf": "6 O at 2.05 Å [HfO₆ octahedron, angles 84 to 96°]", "P": "4 O (1 at 1.50 and 3 at 1.55 Å)", "O1": "1 P at 1.50 Å and 3 Sr at 2.98 Å", "O2": "1 P at 1.55 Å, 1 Hf at 2.05 Å (P–O–Hf 154°) and 1 Sr at 2.77 Å"}, "shortest_distances_of_other_pairs_Å": {"Sr–Hf": 3.57}, "lowest_mixture_of_other_formulas": [{"formula": "SrHf4(PO4)6", "space_group": "R-3", "share_of_atoms": 0.729, "formation_energy_eV_per_atom": -3.06, "structure_is_by_analogy": true}, {"formula": "Sr3(PO4)2", "space_group": "R-3m", "share_of_atoms": 0.271, "formation_energy_eV_per_atom": -3.162, "structure_is_from": "the Materials Project"}], "energy_above_that_mixture_meV_per_atom": 28}, "notes_on_the_results": {"notes": ["DFT reaches this structure both by itself and after a learned potential has taken the relaxation's first steps. No distortion of lower symmetry was looked for, except any that an order of spins or orbitals brings, so the crystal may be unstable against one.", "Through its 12 O, Sr shares faces with 2 Hf, and edges with 6 Sr and 6 P. Through its 6 O, Hf shares faces with 2 Sr, and corners with 6 P. Through its 4 O, P shares edges with 3 Sr, and corners with 3 Hf.", "Another structure of this formula, one built by analogy with a form of SrTiP₂O₈, in space group C2/c, lies 24 meV per atom below the crystal. That structure has a formation energy of −3.083 eV per atom and 13.9 Å³ per atom, and is listed with 24 atoms in its primitive cell. On its own mesh of k-points, that structure's gap is 5.7 eV in r²SCAN.", "No moments survive from a start with parallel spins.", "The band gap is indirect, from a point near k = (0.32, 0.34, 0.08) to Γ. The least direct gap lies at Γ. Here k is in the reciprocal axes of the conventional cell."]}, "run_times": {"relaxation_and_ground_state": ["The learned potential PET-MAD, first guess at the structure, which DFT may not use (12 atoms): 18 s on 4 vCPUs (AMD EPYC).", "r²SCAN single point, 4 runs (12 atoms): from 6 s (36 k-points) to 15 s (294 k-points) on 4 vCPUs (AMD EPYC), summing to 40 s.", "r²SCAN relaxation, 3 runs (12 atoms): from 11 s (36 k-points, 6 steps) to 21 s (72 k-points, 9 steps) on 4 vCPUs (AMD EPYC), summing to 50 s.", "r²SCAN single point with band energies, 3 runs (12 atoms, 72 k-points): from 8 s (bands at 21 k-points) to 16 s (bands at 69 k-points) on 4 vCPUs (AMD EPYC), summing to 36 s.", "r²SCAN+SOC single point with band energies (12 atoms, 36 k-points, bands at 10 k-points): 6 s on 16 vCPUs (AMD EPYC).", "Together these used 11 vCPU-minutes."]}}